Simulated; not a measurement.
{"formula": "CaB6O10", "space_group": "P2_1/c", "property": "refractive index and optical absorption", "method": {"name": "r²SCAN by independent particles, moved to HSE06's gap, without excitons, local fields, phonons or spin–orbit coupling", "program": "dft", "known_error": "In our tests on 54 crystals with direct gaps over 1.2 eV, it missed the refractive index measured below the gap by 3% on average, while Abbe numbers were about a quarter too high, and absorption near the edge was often only half the measured."}, "notes": ["The onsets share the error of HSE06's gap. In our tests on 19 crystals other than halides to which it gave over 6 eV, HSE06 missed the measured gap, mostly an edge of absorption, by 0.65 eV on average, and was usually too narrow.", "The remaining notes are on the crystal's structure and ground state.", "The gap in r²SCAN is typically 20 to 30% too narrow, by our tests."], "values": {"refractive_index_at_long_wavelengths": 1.59, "electronic_permittivity": 2.51, "refractive_index_at_589_nm": 1.6, "refractive_index_at_589_nm_by_polarisation": {"at 10° from a": 1.58, "along b": 1.59, "at 37° from c": 1.62}, "birefringence_at_long_wavelengths": 0.036, "birefringence_at_589_nm": 0.037, "abbe_number": 84, "onset_of_direct_absorption_at_1_per_μm_eV": 8.35, "onset_above_band_gap_eV": 0.66, "onset_of_direct_absorption_at_10_per_μm_eV": 8.81, "direct_absorption_at_589_nm_per_μm": 0, "efficiency_of_an_ideal_solar_cell_0.5_μm_thick_by_direct_absorption_percent": 0.0}, "structure": {"cell": {"a": 9.81, "b": 8.715, "c": 9.094, "beta": 116.8}, "sites": [["Ca", "4e", 0.2208, 0.1155, 0.4611], ["B", "4e", 0.0824, 0.0254, 0.7641], ["B", "4e", 0.0815, 0.735, 0.3776], ["B", "4e", 0.2167, 0.53, 0.5624], ["B", "4e", 0.3251, 0.5542, 0.2532], ["B", "4e", 0.4433, 0.1199, 0.2808], ["B", "4e", 0.4981, 0.2277, 0.0596], ["O", "4e", 0.0237, 0.6331, 0.2495], ["O", "4e", 0.0509, 0.6124, 0.8504], ["O", "4e", 0.1547, 0.0768, 0.9362], ["O", "4e", 0.169, 0.6822, 0.5344], ["O", "4e", 0.1961, 0.033, 0.6982], ["O", "4e", 0.3189, 0.0064, 0.219], ["O", "4e", 0.3741, 0.6382, 0.3966], ["O", "4e", 0.4048, 0.549, 0.1632], ["O", "4e", 0.4216, 0.2308, 0.1531], ["O", "4e", 0.4302, 0.1902, 0.4192]], "relaxed_in": "r²SCAN", "starting_structure": "a calculated one from the Materials Project"}, "ground_state": {"method": "r²SCAN", "program": "dft", "energy_above_hull_meV_per_atom": 0, "magnetic_order": "none"}, "notes_on_the_results": {"notes": ["Every transition is moved up by 1.21 eV, which makes the least direct gap 7.70 eV, as in HSE06. That is also its band gap, to within 0.02 eV.", "The transition across r²SCAN's least direct gap, at Γ, is forbidden or nearly so: its Kane energy 2|p|²/m is under 0.01 eV. The first transition at that point whose mean Kane energy is 1 eV or more lies 0.97 eV higher.", "Direct absorption that is under 1 per μm, but can still matter in a thick piece, begins at the least direct gap of 7.70 eV.", "Some polarisation reaches 1 per μm at 8.15 eV, and at 8.38 eV all of them do, a spread of 0.23 eV. The first polarisation lies along b and the last at 7° from a, 90° apart.", "Up to 15 eV, the mean ε₂, smoothed, has a peak of 2.9 at 11.0 eV."]}, "run_times": {"this_property": ["HSE06 single point with band energies (68 atoms, 8 k-points, bands at 5 k-points): 45 s on 32 vCPUs (AMD EPYC).", "r²SCAN single point with independent-particle optics, 2 runs (68 atoms, 36 k-points): 30 s (1 k-point for the optics, 140 empty bands) and 19 min (197 empty bands) on 16 vCPUs (AMD EPYC).", "Together these used 5.6 vCPU-hours."]}}